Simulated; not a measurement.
{"property": "core-level binding energies and their shifts (XPS)", "surface": "bare amorphous InGaZnO₄", "species": "H2O (water), adsorbed whole. Its O is bonded to 1 Zn of the surface. It donates 1 hydrogen bond.", "structure_from": "r²SCAN+rVV10 in our DFT code relaxed it, after a search with a learned potential. It's the lowest structure found in which the adsorbate stays whole, but the search also met a lower product of a reaction. In that functional it lies at -1.45 eV from the clean slab and the free adsorbate.", "series": ["Core levels after adsorption of the hydrides of C, N, O and F on bare amorphous InGaZnO₄, changing the element", "Core levels after adsorption of water and the alcohols, ROH, on bare amorphous InGaZnO₄, changing the group R", "Core levels after adsorption of OHx on bare amorphous InGaZnO₄, changing the number of H", "Core levels after adsorption of oxidants on bare amorphous InGaZnO₄, changing the oxidant"], "slab": "The slab was cut from a glass that the learned potential PET-MAD-S 1.6 quenched from the melt, and that r²SCAN+rVV10 relaxed to zero stress. Its lower part is held, and carries three split water molecules. That potential placed the water, and annealed the slab, and r²SCAN+rVV10 then chose among several forms. Here its cell has 52 O, 12 Zn, 12 In, 12 Ga and 8 H in all, on 1.16 nm², which makes 0.86 of the added species per nm². This is one patch of 1.2 nm² of one glass, whose sites differ from each other and from other patches'.", "definition": "A binding energy is the energy that takes one electron out of that atom's core shell, with the other electrons relaxed and the nuclei held, as in the main line of an X-ray photoelectron spectrum (XPS). It counts from the clean face's vacuum level, with the substrate's own lines held where they are on the clean face, as spectra are aligned in practice. A measured spectrum counts from the sample's Fermi level, and so lies several eV lower, so it's the distances between the lines here, the substrate's included, that compare with one. A shift is this line less the other, so that a positive one is a higher binding energy. Its initial-state part is the change in the depth of the shell's Kohn–Sham level without a hole, and its final-state part is the rest, which is negative where the hole is better screened. Satellites, multiplets and vibrations are left out.", "method": "Plane-wave PAW DFT in VASP 6.6.1, in r²SCAN, HSE06 and PBEsol, all on that one structure, with a cutoff of 450 eV, real-space projectors, Gaussian smearing of 0.05 eV, the Γ point, and the Coulomb kernel cut off across the vacuum. The PAW files are O, Zn, In_d, Ga_d and H. Each energy is the difference of two self-consistent total energies, with and without the hole (ΔSCF). The hole is spherical and has no spin, and the rest of the core is frozen. The runs have no spin. The electron leaves the slab. Our own classical correction turns the thin slab, with a hole in every cell, into a thick solid with one hole. It treats the hole as a charge in a layered dielectric (after Komsa and Pasquarello, Phys. Rev. Lett. 110, 095505, 2013), whose permittivity is the slab's own answer to a field in r²SCAN. With a hole the bands' fillings are held, with few or no empty bands, so VASP's warnings of too few bands and of their order are expected. The energy is minimised until a step gains under 3 meV, or for at most 16 steps (twice, if those still gain over 30), in PBEsol from the ground state's orbitals, and then in each other functional from the last one's. That aims at the state which grows out of the ground state, though where the hole pulls an empty level down, electrons can drift into it. Charges are Bader's, from critic2, and count the hole's own. They're only a rough guide to a shift, since a hole makes its atom's basin swell, and the border between two atoms of one element moves easily. So a species' gain of Bader electrons overstates what the hole draws from the slab, most of all where its atom is bonded to the surface. A bond here is a distance within about 0.4 Å of the sum of two covalent radii.", "scale": "The calculation gives only differences, so each functional is made to match one measured line of each element, which no shift depends on: O 1s at 539.9 eV in H2O gas (as given by Ozaki et al., 2016); Zn 2p3/2 at 1021.8 eV from the Fermi level in zinc (as given by the X-Ray Data Booklet), with HSE06 made to match r²SCAN on ZnMe2 gas instead; Ga 2p3/2 at 1116.4 eV from the Fermi level in gallium (as given by the X-Ray Data Booklet), with HSE06 made to match r²SCAN on GaMe3 gas instead; In 3d5/2 at 443.9 eV from the Fermi level in indium (as given by the X-Ray Data Booklet), with HSE06 made to match r²SCAN on InMe3 gas instead. ", "known_errors": "Our lab check was on OH, water and small molecules on oxides, half of them on TiO₂. r²SCAN missed 14 measured shifts between two lines of one element in one sample by 0.30 eV on average, or 11% of their mean size (HSE06 by 0.31 eV and PBEsol by 0.29 eV), and by 1.1 at most, and had the right sign in 14 of the 14 of 0.2 eV or more. It missed 4 distances between lines of unlike elements by 0.34 eV on average, or 0.16% (HSE06 by 0.26 eV and PBEsol by 0.53 eV), and by 0.5 at most. That met our own marks. It had no case like this one, with such a species on this sort of substrate, so these values' errors may be larger. The scale of Zn, Ga and In is set in a metallic crystal, and carries over to other materials less well. On such scales r²SCAN's binding energies of gases were off from measurements by -0.1 to +0.1 eV for Sn, -1.2 to -0.3 eV for Ti, -1.1 to -0.3 eV for Cr, +0.3 to +0.4 eV for Fe and +0.2 to +0.9 eV for Co (at most 0.3%), and no other element was tested. A distance between such a line and another element's has that error too, and shifts between like compounds should be surer. On the molecules by which we chose the PAW files, r²SCAN's shifts differed on average from those of all-electron PySCF, whose whole core relaxes, by 0.03 eV for O (2%; 8 molecules; 0.05 eV in the final-state part alone), 0.14 eV for Zn (6%; 3 molecules; 0.29 eV in the final-state part alone), 0.04 eV for Ga (2%; 4 molecules; 0.29 eV in the final-state part alone) and 0.04 eV for In (2%; 3 molecules; 0.08 eV in the final-state part alone). In tests on a few insulators and semiconductors, a line moved by 0.03 eV on average and 0.16 at most with the holes twice as far apart, at the same coverage (21 holes, in PBEsol); by 0.03 eV on average and 0.10 at most with a thicker slab (9 holes, in PBEsol); by 0.01 eV on average and 0.08 at most with a finer k-mesh (15 holes, in PBEsol); by 0.03 eV on average and 0.13 at most with a cutoff of 600 eV and exact projectors (9 holes, in r²SCAN). Between our thin slabs of one compound, the distance of the substrate's own lines from each other varies by up to about 0.4 eV (0.7 in SrTiO₃). No shift of a surface species from a free molecule was checked against measurements, and such a one also has the error of the face's vacuum level. The lines are for this coverage, and include the field of the species in the other cells. In three PBEsol tests outside metals, a quarter of the coverage moved a line by 0.14 to 0.37 eV, or 14 to 27% of the species' change to the vacuum level. A line also depends on its structure: bonds 0.02 Å shorter moved one molecule's Hf 4f by 0.22 eV.", "substrate": {"about": "Its own lines are of a hole on one atom near the clean slab's middle, which is only 5 Å under its outermost atoms, moved by their initial-state shifts to the mean of that element's atoms there.", "binding_energy_eV": {"In 3d5/2": {"r²SCAN": 450.38, "HSE06": 450.5, "PBEsol": 450.19}, "Ga 2p3/2": {"r²SCAN": 1123.01, "HSE06": 1123.15, "PBEsol": 1122.76}, "Zn 2p3/2": {"r²SCAN": 1027.16, "HSE06": 1027.3, "PBEsol": 1027.0}, "O 1s": {"r²SCAN": 536.04, "HSE06": 536.05, "PBEsol": 536.09}}, "standard_deviation_of_those_atoms'_levels_in_r²SCAN_eV": {"In": 0.25, "Ga": 0.2, "Zn": 0.23, "O": 0.27}, "electronic_permittivity_in_the_slab's_middle_in_r²SCAN": 4.2, "change_of_the_vacuum_level_from_the_clean_face's_in_r²SCAN_eV": -0.62}, "lines": [{"line": "O 1s", "atom": "O1", "which_is": "O in H2O, bonded to 2 H, and to Zn of the surface", "atoms_like_it_with_itself": 1, "bond_lengths_ang": {"H": [0.96, 1.03], "surface Zn": [2.03]}, "hydrogen_bonds": ["donated to O, 1.56 Å from the H"], "height_over_the_clean_face's_outermost_heavy_atom_ang": 0.2, "binding_energy_eV": {"r²SCAN": 539.6, "HSE06": 539.64, "PBEsol": 539.46}, "shifts": [{"from": "the substrate's own line", "eV": {"r²SCAN": 3.56, "HSE06": 3.59, "PBEsol": 3.37}, "initial-state_part_in_r²SCAN_eV": 1.64, "final-state_part_in_r²SCAN_eV": 1.92}, {"from": "free H2O's O bonded to 2 H", "eV": {"r²SCAN": -0.3, "HSE06": -0.26, "PBEsol": -0.44}, "initial-state_part_in_r²SCAN_eV": 2.14, "final-state_part_in_r²SCAN_eV": -2.44}], "in_r²SCAN": {"bader_charge_without_and_with_the_hole_e": [-1.29, -0.79], "species'_gain_of_bader_electrons_with_the_hole": 0.24, "correction_for_the_hole's_images_already_included_eV": 2.8}}, {"line": "Zn 2p3/2", "atom": "Zn2", "which_is": "surface Zn bonded to 3 O, and to O of the species", "atoms_like_it_with_itself": 1, "bond_lengths_ang": {"O": [1.89, 1.96, 2.03], "species O": [2.03]}, "height_over_the_clean_face's_outermost_heavy_atom_ang": -1.6, "binding_energy_eV": {"r²SCAN": 1027.59, "HSE06": 1027.75, "PBEsol": 1027.45}, "shifts": [{"from": "the substrate's own line", "eV": {"r²SCAN": 0.43, "HSE06": 0.45, "PBEsol": 0.45}, "initial-state_part_in_r²SCAN_eV": 0.12, "final-state_part_in_r²SCAN_eV": 0.31}], "in_r²SCAN": {"bader_charge_without_and_with_the_hole_e": [1.32, 1.92], "correction_for_the_hole's_images_already_included_eV": 2.53}}], "agreement_of_the_functionals": {"shifts_whose_sign_they_agree_on": 3, "shifts_whose_sign_they_disagree_on": 0, "their_mean_span": "0.14 eV, or 10% of the shifts' mean size"}, "clean_face's_top_atoms'_binding_energies_in_r²SCAN_eV": ["Zn bonded to 3 O, 3.0 Å deep: 1027.48", "Zn bonded to 3 O, 1.9 Å deep: 1028.13", "O bonded to Ga and In, 0.0 Å deep: 535.19", "O bonded to 2 Ga and Zn, 3.1 Å deep: 536.43", "O bonded to Zn and 2 Ga, 0.9 Å deep: 537.14", "O bonded to Ga, Zn and In, 2.0 Å deep: 536.06", "O bonded to Ga, Zn and In, 2.1 Å deep: 536.50", "O bonded to 3 Ga, 2.8 Å deep: 535.98", "O bonded to 3 Ga, 1.5 Å deep: 537.15", "O bonded to 2 Ga, 0.4 Å deep: 535.70"], "structure": {"about": "In Å, with z along the outward normal. The atoms with lines are numbered, and the rest of the species and the slab's nearest atoms follow.", "cell_ang": [[10.829, 0.0, 0.0], [0.318, 10.751, 0.0], [0.0, 0.0, 23.0]], "atoms": ["O1 0.00 0.00 0.00", "Zn2 0.02 0.97 -1.78", "H -0.17 0.52 0.79", "H -0.70 -0.76 -0.04", "O -1.73 -1.83 -0.50", "O 0.34 2.80 -2.11", "O -1.85 0.75 -2.37", "O 1.31 -0.32 -2.67", "Ga -2.29 -0.98 -2.06", "Ga -0.72 -3.08 -1.43", "O 1.11 -3.06 -1.02", "Ga 0.83 -0.63 -4.44", "In 1.59 2.87 -3.87", "O -1.05 -2.14 -2.97", "O 0.92 1.15 -5.00", "Zn 2.28 -1.81 -1.69", "Ga -0.77 4.24 -2.46", "Zn 3.34 0.50 -2.52", "O 3.15 2.34 -2.49", "In -2.63 2.05 -3.86"]}, "run_times": ["the ground state of a slab in VASP, in PBEsol and then r²SCAN and then HSE06, with its answer to a field (96 atoms): 1,051 s on 16 vCPUs (AMD EPYC).", "a core hole of a slab in VASP, in PBEsol and then r²SCAN and then HSE06, 2 runs (96 atoms): 706 to 1,349 s each on 16 vCPUs (AMD EPYC)."]}